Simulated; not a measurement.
{"formula": "HfPd2Zn", "space_group": "Pmmn", "property": "electric field gradients and quadrupole couplings", "method": {"name": "r²SCAN", "program": "our DFT code", "known_error": "In our tests on 74 crystals, 83 quadrupole couplings of various elements lay typically 10% from the measured ones, and within 25% four times in five, though small ones can be far off."}, "notes": ["The gradients are for atoms at rest. Vzz is the tensor's principal value of largest size. A coupling is the size of eQVzz/h, for the isotope's tabulated quadrupole moment Q (Stone, IAEA, INDC(NDS)-0833, 2021).", "Spin–orbit coupling is left out, which can move the gradients at and beside Hf. In our tests it moved some heavy elements' by next to nothing, and Bi's in Bi₂Se₃ by over half.", "The gradient at Pd is what is left of large parts that cancel. In our repeats of gradients over 0.3 × 10²¹ V/m² that passed our other checks, our DFT code's and VASP's sizes differed by over a quarter at 3 of 36 sites of Pd and 12 of 55 of Pt."], "caution": "Some of these results are doubtful; see the notes after them.", "structure": {"origin_choice": 2, "cell": {"a": 4.665, "b": 5.696, "c": 4.759}, "sites": [["Hf", "2a", 0.25, 0.25, 0.1708], ["Pd", "4e", 0.25, 0.5016, 0.6823], ["Zn", "2b", 0.25, 0.75, 0.2002]], "relaxed_in": "r²SCAN", "starting_structure": "a calculated one from the Open Quantum Materials Database"}, "values": {"sites": {"Hf": {"Vzz_1e21_V_per_m2": 4.16, "asymmetry": 0.47, "isotope": "177Hf", "quadrupole_coupling_size_MHz": 339, "highest_NQR_line_MHz": 71.0}, "Pd": {"Vzz_1e21_V_per_m2": 2.36, "asymmetry": 0.82, "isotope": "105Pd", "quadrupole_coupling_size_MHz": 37.6, "highest_NQR_line_MHz": 10.2}, "Zn": {"Vzz_1e21_V_per_m2": 2.02, "asymmetry": 0.22, "Vzz_axis": "along b (towards a neighbouring Hf)", "isotope": "67Zn", "quadrupole_coupling_size_MHz": 5.97, "highest_NQR_line_MHz": 1.77}}}, "ground_state": {"method": "r²SCAN", "program": "our DFT code", "energy_above_hull_meV_per_atom": 0, "magnetic_order": "none"}, "notes_on_the_results": {"notes": ["At Hf and Pd, a coarser mesh of k-points may change the gradient by up to a quarter, or by 0.04 × 10²¹ V/m² where it is small.", "Where the asymmetry is near 1, Vzz's sign and axis say little.", "The remaining notes are on the crystal's structure and ground state.", "Learned potentials relaxed some other structures of this formula and put them higher, and DFT didn't calculate them, so one may still be lower."]}, "run_times": {"this_property": ["Our DFT code, r²SCAN single point with electric field gradients, 2 runs (8 atoms): 18 s (1,440 k-points) and 44 s (3,120 k-points) on 16 vCPUs."]}}